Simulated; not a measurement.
{"formula": "Rb2KAu3As2", "space_group": "R-3m", "property": "Mössbauer parameters", "of": {"nucleus": "197Au"}, "method": {"name": "r²SCAN+rVV10", "program": "dft", "known_error": "Those of linear gold(I) were 11 to 38% too small, and those of square-planar gold(III) up to 1.9 mm/s off, most of all where the measured one is near zero."}, "notes": ["Spin–orbit coupling is left out, which can move the gradients at and beside Au. In our tests it moved some heavy elements' by next to nothing, and Bi's in Bi₂Se₃ by over half.", "The line was fitted to shifts from −1.47 to +2.45 mm/s, so one outside that range may be further off.", "The remaining notes are on the crystal's structure and ground state.", "The gap in r²SCAN+rVV10 is typically 20 to 30% too narrow, by our tests.", "With spin–orbit coupling a gap in r²SCAN+rVV10 is usually too narrow, so it needn't be nearer the real one than the gap without."], "structure": {"cell": {"a": 6.237, "c": 20.492}, "sites": [["Rb", "6c", 0, 0, 0.4149], ["K", "3a", 0, 0, 0], ["Au", "9d", 0.5, 0, 0.5], ["As", "6c", 0, 0, 0.2516]], "relaxed_in": "r²SCAN+rVV10", "starting_structure": "a calculated one, made by putting other elements into a structure from the Materials Project or the Crystallography Open Database and relaxing it with the learned potential PET-OMat"}, "values": {"sites": {"Au": {"isomer_shift_mm_per_s": null, "quadrupole_splitting_mm_per_s": -5.06, "Vzz_1e21_V_per_m2": -47.4, "asymmetry": 0.18, "Vzz_axis": "towards a neighbouring As"}}}, "ground_state": {"method": "r²SCAN+rVV10", "program": "dft", "energy_above_hull_meV_per_atom": 27, "magnetic_order": "none"}, "notes_on_the_results": {"notes": ["The parameters are for atoms at rest. Velocities are for the γ ray of 77.3 keV. The splitting has the sign of eQVzz, for the ground level's tabulated quadrupole moment Q of +547 mb (Stone, IAEA, INDC(NDS)-0833, 2021).", "At Au the isomer shift comes out as +2.97 mm/s.", "By Löwdin's projections in the DFT code, Au's d orbitals hold 9.75 electrons, and dxy + dx²−y² − (dxz + dyz)/2 − dz² is +0.17, with z along the axis of Vzz. These counts move charge from anions to cations, so they compare only between sites with like neighbours, and to about 0.03 electron. A positive imbalance makes Vzz more positive, but uneven p orbitals, which aren't counted, often outweigh it.", "The isomer shift is against a source in Pt, from the density at the nucleus by a straight line that is fitted to the measured shifts of 12 sites. It misses those by nearly a fifth of their range, so the shift isn't given as a value."]}, "run_times": {"this_property": ["r²SCAN+rVV10 single point with electric field gradients (8 atoms, 196 k-points): 24 s on 4 vCPUs (Intel Xeon).", "r²SCAN+rVV10 single point (8 atoms, 196 k-points): 25 s on 4 vCPUs (Intel Xeon).", "Together these used 3.3 vCPU-minutes."]}}